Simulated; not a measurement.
{"series": "A molecule breaks one of a surface atom's bonds (the etchant: H₂O; the proton's relay: none; the surface: α-cristobalite SiO₂(101) with 4.9 single silanols per nm²; the site: 1; the bond: to *O (a back bond); the atom's end groups: F; the atom's bonds to the solid: 3)", "what_changes": "the reacting element", "about": "These values are gathered from the members' own records, and the series may have further members that aren't given here. A pair of members is compared in the methods that have both. The methods disagree on it if two put it in opposite orders, each by more than any stated margin, and it's otherwise too close to tell if one is within that margin. Signs are counted likewise. A percentage is null where the mean size is within the margin. Agreement between methods doesn't show that they're right.", "quantities": [{"quantity": "the barrier from the lowest earlier minimum on the surface to the saddle, in eV", "methods_and_checks": ["Plane-wave PAW DFT on slabs in VASP 6.6.1, with no zero-point terms. A learned potential proposed the structures, r²SCAN+rVV10 converged them, and any other method is a single point on those. Where 17 saddles from the same search were set against experiments, mostly for small molecules on silicon and metals, r²SCAN+rVV10's energy from the gas was off by 0.38 eV on average (70% of their mean size), and too low in 16. Against seven measured activation energies of eliminations from silanes, halodisilanes and germanes in the gas, r²SCAN+rVV10 with zero-point terms was off by 0.18 eV on average (8%), and missed our mark on the changes between like reactions (0.28 eV off, or about 100% of their mean size). On those molecules ωB97M-V (7%) and CCSD(T) (5%) met our marks. The highest step of one atom's removal didn't predict the measured activation energies of eight whole etches of Si and SiO₂, and missed our mark. Three of those, all by halogens or their atoms, had a stage for which no path to a stable product was found, and the other five were off by 0.8 eV on average (about 80%). These checks, and any counts of repeated searches, are from calculations in our DFT code, another code. The quickest 26 of 28 steps that were searched afresh in both codes had the same sort of outcome, though in one a search found only a part of the path. Their r²SCAN+rVV10 barriers and other energies differed by a mean 0.018 eV (under 2%), and by at most 0.05 eV but for two reaction energies (0.13 and 0.28 eV), whose searches probably found different products. The other 2 weren't compared. RPBE has no dispersion term, so can put a state that dispersion binds, as it does a large adsorbed molecule, far too high. The methods' agreement is therefore also counted without it. A value “on a cluster” is a hybrid's on the slab, corrected to the named method on a cluster that is cut from it, and so isn't independent of that hybrid's."], "members": [{"member": "Ge", "note": "Its own record lists a doubt.", "r²SCAN+rVV10": 1.31, "CCSD(T) on a cluster": 1.63, "HSE06-D3(BJ)": 1.44, "rev-vdW-DF2": 1.28, "RPBE": 1.48, "ωB97M-V on a cluster": 1.48}, {"member": "Hf", "note": "The bond may stay as a dative one, so this is an addition across it.", "r²SCAN+rVV10": 0.84, "HSE06-D3(BJ)": 0.85, "rev-vdW-DF2": 0.81, "RPBE": 0.82, "ωB97M-V on a cluster": 0.94}, {"member": "Sn", "note": "The bond may stay as a dative one, so this is an addition across it.", "r²SCAN+rVV10": 0.67, "CCSD(T) on a cluster": 0.81, "HSE06-D3(BJ)": 0.69, "rev-vdW-DF2": 0.61, "RPBE": 0.59, "ωB97M-V on a cluster": 0.79}, {"member": "Ti", "note": "The bond may stay as a dative one, so this is an addition across it.", "r²SCAN+rVV10": 0.7, "CCSD(T) on a cluster": 0.82, "HSE06-D3(BJ)": 0.7, "rev-vdW-DF2": 0.67, "RPBE": 0.58, "ωB97M-V on a cluster": 0.79}, {"member": "Zr", "note": "The bond may stay as a dative one, so this is an addition across it.", "r²SCAN+rVV10": 0.82, "CCSD(T) on a cluster": 0.95, "HSE06-D3(BJ)": 0.84, "rev-vdW-DF2": 0.79, "RPBE": 0.8, "ωB97M-V on a cluster": 0.93}], "agreement": {"margin": 0.03, "all methods but CCSD(T) on a cluster and RPBE and ωB97M-V on a cluster": {"on_each_member's_sign": {"agree": 5, "disagree": 0}, "on_each_pair's_order": {"agree": 8, "disagree": 0, "too_close_to_tell": 2}}, "all methods": {"on_each_member's_sign": {"agree": 5, "disagree": 0}, "on_each_pair's_order": {"agree": 8, "disagree": 0, "too_close_to_tell": 2}}, "HSE06-D3(BJ) against r²SCAN+rVV10": {"on_each_member's_sign": {"agree": 5, "disagree": 0}, "on_each_pair's_order": {"agree": 8, "disagree": 0, "too_close_to_tell": 2}, "mean_difference": 0.036, "mean_absolute_difference_as_percent_of_the_mean_size": 4.1, "mean_absolute_difference_in_changes_between_members_as_percent_of_their_mean_size": 19.0}, "rev-vdW-DF2 against r²SCAN+rVV10": {"on_each_member's_sign": {"agree": 5, "disagree": 0}, "on_each_pair's_order": {"agree": 8, "disagree": 0, "too_close_to_tell": 2}, "mean_difference": -0.036, "mean_absolute_difference_as_percent_of_the_mean_size": 4.1, "mean_absolute_difference_in_changes_between_members_as_percent_of_their_mean_size": 4.2}, "RPBE against r²SCAN+rVV10": {"on_each_member's_sign": {"agree": 5, "disagree": 0}, "on_each_pair's_order": {"agree": 8, "disagree": 0, "too_close_to_tell": 2}, "mean_difference": -0.014, "mean_absolute_difference_as_percent_of_the_mean_size": 9.4, "mean_absolute_difference_in_changes_between_members_as_percent_of_their_mean_size": 45.1}, "ωB97M-V on a cluster against r²SCAN+rVV10": {"on_each_member's_sign": {"agree": 5, "disagree": 0}, "on_each_pair's_order": {"agree": 8, "disagree": 0, "too_close_to_tell": 2}, "mean_difference": 0.118, "mean_absolute_difference_as_percent_of_the_mean_size": 13.6, "mean_absolute_difference_in_changes_between_members_as_percent_of_their_mean_size": 12.7}, "CCSD(T) on a cluster against r²SCAN+rVV10": {"on_each_member's_sign": {"agree": 4, "disagree": 0}, "on_each_pair's_order": {"agree": 5, "disagree": 0, "too_close_to_tell": 1}, "mean_difference": 0.177, "mean_absolute_difference_as_percent_of_the_mean_size": 20.3, "mean_absolute_difference_in_changes_between_members_as_percent_of_their_mean_size": 29.9}}}, {"quantity": "the largest rise on the whole way from the reactants to the products, any desorption included, in eV", "methods_and_checks": ["Plane-wave PAW DFT on slabs in VASP 6.6.1, with no zero-point terms. A learned potential proposed the structures, r²SCAN+rVV10 converged them, and any other method is a single point on those. Where 17 saddles from the same search were set against experiments, mostly for small molecules on silicon and metals, r²SCAN+rVV10's energy from the gas was off by 0.38 eV on average (70% of their mean size), and too low in 16. Against seven measured activation energies of eliminations from silanes, halodisilanes and germanes in the gas, r²SCAN+rVV10 with zero-point terms was off by 0.18 eV on average (8%), and missed our mark on the changes between like reactions (0.28 eV off, or about 100% of their mean size). On those molecules ωB97M-V (7%) and CCSD(T) (5%) met our marks. The highest step of one atom's removal didn't predict the measured activation energies of eight whole etches of Si and SiO₂, and missed our mark. Three of those, all by halogens or their atoms, had a stage for which no path to a stable product was found, and the other five were off by 0.8 eV on average (about 80%). These checks, and any counts of repeated searches, are from calculations in our DFT code, another code. The quickest 26 of 28 steps that were searched afresh in both codes had the same sort of outcome, though in one a search found only a part of the path. Their r²SCAN+rVV10 barriers and other energies differed by a mean 0.018 eV (under 2%), and by at most 0.05 eV but for two reaction energies (0.13 and 0.28 eV), whose searches probably found different products. The other 2 weren't compared. RPBE has no dispersion term, so can put a state that dispersion binds, as it does a large adsorbed molecule, far too high. The methods' agreement is therefore also counted without it. A value “on a cluster” is a hybrid's on the slab, corrected to the named method on a cluster that is cut from it, and so isn't independent of that hybrid's."], "members": [{"member": "Ge", "note": "Its own record lists a doubt.", "r²SCAN+rVV10": 1.31, "CCSD(T) on a cluster": 1.63, "HSE06-D3(BJ)": 1.44, "rev-vdW-DF2": 1.28, "RPBE": 1.48, "ωB97M-V on a cluster": 1.48}, {"member": "Hf", "note": "The bond may stay as a dative one, so this is an addition across it.", "r²SCAN+rVV10": 0.84, "HSE06-D3(BJ)": 0.85, "rev-vdW-DF2": 0.81, "RPBE": 0.82, "ωB97M-V on a cluster": 0.94}, {"member": "Sn", "note": "The bond may stay as a dative one, so this is an addition across it.", "r²SCAN+rVV10": 0.67, "CCSD(T) on a cluster": 0.81, "HSE06-D3(BJ)": 0.69, "rev-vdW-DF2": 0.61, "RPBE": 0.59, "ωB97M-V on a cluster": 0.79}, {"member": "Ti", "note": "The bond may stay as a dative one, so this is an addition across it.", "r²SCAN+rVV10": 0.7, "CCSD(T) on a cluster": 0.82, "HSE06-D3(BJ)": 0.7, "rev-vdW-DF2": 0.67, "RPBE": 0.58, "ωB97M-V on a cluster": 0.79}, {"member": "Zr", "note": "The bond may stay as a dative one, so this is an addition across it.", "r²SCAN+rVV10": 0.82, "CCSD(T) on a cluster": 0.95, "HSE06-D3(BJ)": 0.84, "rev-vdW-DF2": 0.79, "RPBE": 0.8, "ωB97M-V on a cluster": 0.93}], "agreement": {"margin": 0.03, "all methods but CCSD(T) on a cluster and RPBE and ωB97M-V on a cluster": {"on_each_member's_sign": {"agree": 5, "disagree": 0}, "on_each_pair's_order": {"agree": 8, "disagree": 0, "too_close_to_tell": 2}}, "all methods": {"on_each_member's_sign": {"agree": 5, "disagree": 0}, "on_each_pair's_order": {"agree": 8, "disagree": 0, "too_close_to_tell": 2}}, "HSE06-D3(BJ) against r²SCAN+rVV10": {"on_each_member's_sign": {"agree": 5, "disagree": 0}, "on_each_pair's_order": {"agree": 8, "disagree": 0, "too_close_to_tell": 2}, "mean_difference": 0.036, "mean_absolute_difference_as_percent_of_the_mean_size": 4.1, "mean_absolute_difference_in_changes_between_members_as_percent_of_their_mean_size": 19.0}, "rev-vdW-DF2 against r²SCAN+rVV10": {"on_each_member's_sign": {"agree": 5, "disagree": 0}, "on_each_pair's_order": {"agree": 8, "disagree": 0, "too_close_to_tell": 2}, "mean_difference": -0.036, "mean_absolute_difference_as_percent_of_the_mean_size": 4.1, "mean_absolute_difference_in_changes_between_members_as_percent_of_their_mean_size": 4.2}, "RPBE against r²SCAN+rVV10": {"on_each_member's_sign": {"agree": 5, "disagree": 0}, "on_each_pair's_order": {"agree": 8, "disagree": 0, "too_close_to_tell": 2}, "mean_difference": -0.014, "mean_absolute_difference_as_percent_of_the_mean_size": 9.4, "mean_absolute_difference_in_changes_between_members_as_percent_of_their_mean_size": 45.1}, "ωB97M-V on a cluster against r²SCAN+rVV10": {"on_each_member's_sign": {"agree": 5, "disagree": 0}, "on_each_pair's_order": {"agree": 8, "disagree": 0, "too_close_to_tell": 2}, "mean_difference": 0.118, "mean_absolute_difference_as_percent_of_the_mean_size": 13.6, "mean_absolute_difference_in_changes_between_members_as_percent_of_their_mean_size": 12.7}, "CCSD(T) on a cluster against r²SCAN+rVV10": {"on_each_member's_sign": {"agree": 4, "disagree": 0}, "on_each_pair's_order": {"agree": 5, "disagree": 0, "too_close_to_tell": 1}, "mean_difference": 0.177, "mean_absolute_difference_as_percent_of_the_mean_size": 20.3, "mean_absolute_difference_in_changes_between_members_as_percent_of_their_mean_size": 29.9}}}, {"quantity": "the saddle's energy from the gas, in eV", "methods_and_checks": ["Plane-wave PAW DFT on slabs in VASP 6.6.1, with no zero-point terms. A learned potential proposed the structures, r²SCAN+rVV10 converged them, and any other method is a single point on those. Where 17 saddles from the same search were set against experiments, mostly for small molecules on silicon and metals, r²SCAN+rVV10's energy from the gas was off by 0.38 eV on average (70% of their mean size), and too low in 16. Against seven measured activation energies of eliminations from silanes, halodisilanes and germanes in the gas, r²SCAN+rVV10 with zero-point terms was off by 0.18 eV on average (8%), and missed our mark on the changes between like reactions (0.28 eV off, or about 100% of their mean size). On those molecules ωB97M-V (7%) and CCSD(T) (5%) met our marks. The highest step of one atom's removal didn't predict the measured activation energies of eight whole etches of Si and SiO₂, and missed our mark. Three of those, all by halogens or their atoms, had a stage for which no path to a stable product was found, and the other five were off by 0.8 eV on average (about 80%). These checks, and any counts of repeated searches, are from calculations in our DFT code, another code. The quickest 26 of 28 steps that were searched afresh in both codes had the same sort of outcome, though in one a search found only a part of the path. Their r²SCAN+rVV10 barriers and other energies differed by a mean 0.018 eV (under 2%), and by at most 0.05 eV but for two reaction energies (0.13 and 0.28 eV), whose searches probably found different products. The other 2 weren't compared. RPBE has no dispersion term, so can put a state that dispersion binds, as it does a large adsorbed molecule, far too high. The methods' agreement is therefore also counted without it. A value “on a cluster” is a hybrid's on the slab, corrected to the named method on a cluster that is cut from it, and so isn't independent of that hybrid's."], "members": [{"member": "Ge", "note": "Its own record lists a doubt.", "r²SCAN+rVV10": 0.59, "CCSD(T) on a cluster": 0.96, "HSE06-D3(BJ)": 0.77, "rev-vdW-DF2": 0.62, "RPBE": 1.13, "ωB97M-V on a cluster": 0.81}, {"member": "Hf", "note": "The bond may stay as a dative one, so this is an addition across it.", "r²SCAN+rVV10": -0.32, "HSE06-D3(BJ)": -0.16, "rev-vdW-DF2": -0.21, "RPBE": 0.3, "ωB97M-V on a cluster": -0.17}, {"member": "Sn", "note": "The bond may stay as a dative one, so this is an addition across it.", "r²SCAN+rVV10": -0.38, "CCSD(T) on a cluster": -0.06, "HSE06-D3(BJ)": -0.18, "rev-vdW-DF2": -0.26, "RPBE": 0.25, "ωB97M-V on a cluster": -0.14}, {"member": "Ti", "note": "The bond may stay as a dative one, so this is an addition across it.", "r²SCAN+rVV10": -0.04, "CCSD(T) on a cluster": 0.16, "HSE06-D3(BJ)": 0.12, "rev-vdW-DF2": 0.07, "RPBE": 0.56, "ωB97M-V on a cluster": 0.15}, {"member": "Zr", "note": "The bond may stay as a dative one, so this is an addition across it.", "r²SCAN+rVV10": -0.28, "CCSD(T) on a cluster": -0.11, "HSE06-D3(BJ)": -0.13, "rev-vdW-DF2": -0.18, "RPBE": 0.33, "ωB97M-V on a cluster": -0.14}], "agreement": {"margin": 0.03, "all methods but CCSD(T) on a cluster and RPBE and ωB97M-V on a cluster": {"on_each_member's_sign": {"agree": 4, "disagree": 1}, "on_each_pair's_order": {"agree": 8, "disagree": 0, "too_close_to_tell": 2}}, "all methods": {"on_each_member's_sign": {"agree": 1, "disagree": 4}, "on_each_pair's_order": {"agree": 7, "disagree": 1, "too_close_to_tell": 2}}, "HSE06-D3(BJ) against r²SCAN+rVV10": {"on_each_member's_sign": {"agree": 4, "disagree": 1}, "on_each_pair's_order": {"agree": 8, "disagree": 0, "too_close_to_tell": 2}, "mean_difference": 0.17, "mean_absolute_difference_as_percent_of_the_mean_size": 52.8, "mean_absolute_difference_in_changes_between_members_as_percent_of_their_mean_size": 5.4}, "rev-vdW-DF2 against r²SCAN+rVV10": {"on_each_member's_sign": {"agree": 4, "disagree": 1}, "on_each_pair's_order": {"agree": 9, "disagree": 0, "too_close_to_tell": 1}, "mean_difference": 0.094, "mean_absolute_difference_as_percent_of_the_mean_size": 29.2, "mean_absolute_difference_in_changes_between_members_as_percent_of_their_mean_size": 8.6}, "RPBE against r²SCAN+rVV10": {"on_each_member's_sign": {"agree": 1, "disagree": 4}, "on_each_pair's_order": {"agree": 9, "disagree": 0, "too_close_to_tell": 1}, "mean_difference": 0.6, "mean_absolute_difference_as_percent_of_the_mean_size": 186.3, "mean_absolute_difference_in_changes_between_members_as_percent_of_their_mean_size": 9.0}, "ωB97M-V on a cluster against r²SCAN+rVV10": {"on_each_member's_sign": {"agree": 4, "disagree": 1}, "on_each_pair's_order": {"agree": 7, "disagree": 0, "too_close_to_tell": 3}, "mean_difference": 0.188, "mean_absolute_difference_as_percent_of_the_mean_size": 58.4, "mean_absolute_difference_in_changes_between_members_as_percent_of_their_mean_size": 12.2}, "CCSD(T) on a cluster against r²SCAN+rVV10": {"on_each_member's_sign": {"agree": 3, "disagree": 1}, "on_each_pair's_order": {"agree": 5, "disagree": 1}, "mean_difference": 0.265, "mean_absolute_difference_as_percent_of_the_mean_size": 82.2, "mean_absolute_difference_in_changes_between_members_as_percent_of_their_mean_size": 22.9}}}, {"quantity": "the adsorption energy, in eV", "methods_and_checks": ["Plane-wave PAW DFT on slabs in VASP 6.6.1, with no zero-point terms. A learned potential proposed the structures, r²SCAN+rVV10 converged them, and any other method is a single point on those. Where 17 saddles from the same search were set against experiments, mostly for small molecules on silicon and metals, r²SCAN+rVV10's energy from the gas was off by 0.38 eV on average (70% of their mean size), and too low in 16. Against seven measured activation energies of eliminations from silanes, halodisilanes and germanes in the gas, r²SCAN+rVV10 with zero-point terms was off by 0.18 eV on average (8%), and missed our mark on the changes between like reactions (0.28 eV off, or about 100% of their mean size). On those molecules ωB97M-V (7%) and CCSD(T) (5%) met our marks. The highest step of one atom's removal didn't predict the measured activation energies of eight whole etches of Si and SiO₂, and missed our mark. Three of those, all by halogens or their atoms, had a stage for which no path to a stable product was found, and the other five were off by 0.8 eV on average (about 80%). These checks, and any counts of repeated searches, are from calculations in our DFT code, another code. The quickest 26 of 28 steps that were searched afresh in both codes had the same sort of outcome, though in one a search found only a part of the path. Their r²SCAN+rVV10 barriers and other energies differed by a mean 0.018 eV (under 2%), and by at most 0.05 eV but for two reaction energies (0.13 and 0.28 eV), whose searches probably found different products. The other 2 weren't compared. RPBE has no dispersion term, so can put a state that dispersion binds, as it does a large adsorbed molecule, far too high. The methods' agreement is therefore also counted without it. A value “on a cluster” is a hybrid's on the slab, corrected to the named method on a cluster that is cut from it, and so isn't independent of that hybrid's."], "members": [{"member": "Ge", "note": "Its own record lists a doubt.", "r²SCAN+rVV10": -0.72, "CCSD(T) on a cluster": -0.66, "HSE06-D3(BJ)": -0.67, "rev-vdW-DF2": -0.66, "RPBE": -0.35, "ωB97M-V on a cluster": -0.67}, {"member": "Hf", "note": "The bond may stay as a dative one, so this is an addition across it.", "r²SCAN+rVV10": -1.16, "HSE06-D3(BJ)": -1.01, "rev-vdW-DF2": -1.02, "RPBE": -0.52, "ωB97M-V on a cluster": -1.11}, {"member": "Sn", "note": "The bond may stay as a dative one, so this is an addition across it.", "r²SCAN+rVV10": -1.05, "CCSD(T) on a cluster": -0.87, "HSE06-D3(BJ)": -0.87, "rev-vdW-DF2": -0.86, "RPBE": -0.33, "ωB97M-V on a cluster": -0.93}, {"member": "Ti", "note": "The bond may stay as a dative one, so this is an addition across it.", "r²SCAN+rVV10": -0.74, "CCSD(T) on a cluster": -0.66, "HSE06-D3(BJ)": -0.58, "rev-vdW-DF2": -0.59, "RPBE": -0.02, "ωB97M-V on a cluster": -0.64}, {"member": "Zr", "note": "The bond may stay as a dative one, so this is an addition across it.", "r²SCAN+rVV10": -1.1, "CCSD(T) on a cluster": -1.06, "HSE06-D3(BJ)": -0.97, "rev-vdW-DF2": -0.97, "RPBE": -0.47, "ωB97M-V on a cluster": -1.06}], "agreement": {"margin": 0.03, "all methods but CCSD(T) on a cluster and RPBE and ωB97M-V on a cluster": {"on_each_member's_sign": {"agree": 5, "disagree": 0}, "on_each_pair's_order": {"agree": 9, "disagree": 0, "too_close_to_tell": 1}}, "all methods": {"on_each_member's_sign": {"agree": 4, "disagree": 0, "too_close_to_tell": 1}, "on_each_pair's_order": {"agree": 8, "disagree": 0, "too_close_to_tell": 2}}, "HSE06-D3(BJ) against r²SCAN+rVV10": {"on_each_member's_sign": {"agree": 5, "disagree": 0}, "on_each_pair's_order": {"agree": 9, "disagree": 0, "too_close_to_tell": 1}, "mean_difference": 0.134, "mean_absolute_difference_as_percent_of_the_mean_size": 14.0, "mean_absolute_difference_in_changes_between_members_as_percent_of_their_mean_size": 23.4}, "rev-vdW-DF2 against r²SCAN+rVV10": {"on_each_member's_sign": {"agree": 5, "disagree": 0}, "on_each_pair's_order": {"agree": 9, "disagree": 0, "too_close_to_tell": 1}, "mean_difference": 0.134, "mean_absolute_difference_as_percent_of_the_mean_size": 14.0, "mean_absolute_difference_in_changes_between_members_as_percent_of_their_mean_size": 22.6}, "RPBE against r²SCAN+rVV10": {"on_each_member's_sign": {"agree": 4, "disagree": 0, "too_close_to_tell": 1}, "on_each_pair's_order": {"agree": 8, "disagree": 0, "too_close_to_tell": 2}, "mean_difference": 0.616, "mean_absolute_difference_as_percent_of_the_mean_size": 64.6, "mean_absolute_difference_in_changes_between_members_as_percent_of_their_mean_size": 63.7}, "ωB97M-V on a cluster against r²SCAN+rVV10": {"on_each_member's_sign": {"agree": 5, "disagree": 0}, "on_each_pair's_order": {"agree": 9, "disagree": 0, "too_close_to_tell": 1}, "mean_difference": 0.072, "mean_absolute_difference_as_percent_of_the_mean_size": 7.5, "mean_absolute_difference_in_changes_between_members_as_percent_of_their_mean_size": 16.9}, "CCSD(T) on a cluster against r²SCAN+rVV10": {"on_each_member's_sign": {"agree": 4, "disagree": 0}, "on_each_pair's_order": {"agree": 5, "disagree": 0, "too_close_to_tell": 1}, "mean_difference": 0.09, "mean_absolute_difference_as_percent_of_the_mean_size": 10.0, "mean_absolute_difference_in_changes_between_members_as_percent_of_their_mean_size": 30.3}}}, {"quantity": "the reaction energy, in eV", "methods_and_checks": ["Plane-wave PAW DFT on slabs in VASP 6.6.1, with no zero-point terms. A learned potential proposed the structures, r²SCAN+rVV10 converged them, and any other method is a single point on those. Where 17 saddles from the same search were set against experiments, mostly for small molecules on silicon and metals, r²SCAN+rVV10's energy from the gas was off by 0.38 eV on average (70% of their mean size), and too low in 16. Against seven measured activation energies of eliminations from silanes, halodisilanes and germanes in the gas, r²SCAN+rVV10 with zero-point terms was off by 0.18 eV on average (8%), and missed our mark on the changes between like reactions (0.28 eV off, or about 100% of their mean size). On those molecules ωB97M-V (7%) and CCSD(T) (5%) met our marks. The highest step of one atom's removal didn't predict the measured activation energies of eight whole etches of Si and SiO₂, and missed our mark. Three of those, all by halogens or their atoms, had a stage for which no path to a stable product was found, and the other five were off by 0.8 eV on average (about 80%). These checks, and any counts of repeated searches, are from calculations in our DFT code, another code. The quickest 26 of 28 steps that were searched afresh in both codes had the same sort of outcome, though in one a search found only a part of the path. Their r²SCAN+rVV10 barriers and other energies differed by a mean 0.018 eV (under 2%), and by at most 0.05 eV but for two reaction energies (0.13 and 0.28 eV), whose searches probably found different products. The other 2 weren't compared. RPBE has no dispersion term, so can put a state that dispersion binds, as it does a large adsorbed molecule, far too high. The methods' agreement is therefore also counted without it. A value “on a cluster” is a hybrid's on the slab, corrected to the named method on a cluster that is cut from it, and so isn't independent of that hybrid's."], "members": [{"member": "Ge", "note": "Its own record lists a doubt. It's to the lowest product found. The path's own is -0.10 eV in r²SCAN+rVV10.", "r²SCAN+rVV10": -0.28, "HSE06-D3(BJ)": -0.16, "rev-vdW-DF2": -0.21, "RPBE": 0.15}, {"member": "Hf", "note": "The bond may stay as a dative one, so this is an addition across it. It's to the lowest product found, which is at another bond or site than the path. The path's own is -0.44 eV in r²SCAN+rVV10.", "r²SCAN+rVV10": -0.81, "HSE06-D3(BJ)": -0.65, "rev-vdW-DF2": -0.71, "RPBE": -0.17}, {"member": "Sn", "note": "The bond may stay as a dative one, so this is an addition across it. It's to the lowest product found, which is at another bond or site than the path. The path's own is -0.72 eV in r²SCAN+rVV10.", "r²SCAN+rVV10": -0.77, "HSE06-D3(BJ)": -0.62, "rev-vdW-DF2": -0.63, "RPBE": -0.23}, {"member": "Ti", "note": "The bond may stay as a dative one, so this is an addition across it. It's to the lowest product found, which is at another bond or site than the path. The path's own is -0.23 eV in r²SCAN+rVV10.", "r²SCAN+rVV10": -0.49, "HSE06-D3(BJ)": -0.32, "rev-vdW-DF2": -0.4, "RPBE": 0.14}, {"member": "Zr", "note": "The bond may stay as a dative one, so this is an addition across it. It's to the lowest product found, which is at another bond or site than the path. The path's own is -0.40 eV in r²SCAN+rVV10.", "r²SCAN+rVV10": -0.79, "HSE06-D3(BJ)": -0.65, "rev-vdW-DF2": -0.71, "RPBE": -0.17}], "agreement": {"margin": 0.03, "all methods but RPBE": {"on_each_member's_sign": {"agree": 5, "disagree": 0}, "on_each_pair's_order": {"agree": 7, "disagree": 0, "too_close_to_tell": 3}}, "all methods": {"on_each_member's_sign": {"agree": 3, "disagree": 2}, "on_each_pair's_order": {"agree": 6, "disagree": 2, "too_close_to_tell": 2}}, "HSE06-D3(BJ) against r²SCAN+rVV10": {"on_each_member's_sign": {"agree": 5, "disagree": 0}, "on_each_pair's_order": {"agree": 7, "disagree": 0, "too_close_to_tell": 3}, "mean_difference": 0.148, "mean_absolute_difference_as_percent_of_the_mean_size": 23.6, "mean_absolute_difference_in_changes_between_members_as_percent_of_their_mean_size": 8.8}, "rev-vdW-DF2 against r²SCAN+rVV10": {"on_each_member's_sign": {"agree": 5, "disagree": 0}, "on_each_pair's_order": {"agree": 8, "disagree": 0, "too_close_to_tell": 2}, "mean_difference": 0.096, "mean_absolute_difference_as_percent_of_the_mean_size": 15.3, "mean_absolute_difference_in_changes_between_members_as_percent_of_their_mean_size": 11.8}, "RPBE against r²SCAN+rVV10": {"on_each_member's_sign": {"agree": 3, "disagree": 2}, "on_each_pair's_order": {"agree": 6, "disagree": 1, "too_close_to_tell": 3}, "mean_difference": 0.572, "mean_absolute_difference_as_percent_of_the_mean_size": 91.1, "mean_absolute_difference_in_changes_between_members_as_percent_of_their_mean_size": 37.5}}}]}